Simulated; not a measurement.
{"material": "In on BAs(001)", "family": "semiconductors under one contact", "design": {"semiconductor": "BAs", "face": "(001)", "contact": "In"}, "name": "In on BAs(001)", "semiconductor": "BAs", "semiconductor_face": "(001)", "contact": "In", "contact_structure": "body-centred tetragonal", "contact_space_group": "I4/mmm", "spin": "none, so any magnetic order is left out", "terminating_element": null, "segregated_element": null, "method": "Periodic cells of alternating semiconductor and contact, each with two interfaces and its own orientation of the contact, which takes the strain. The learned potential PET-MAD chose each cell's endings and arrangement. Our DFT code then relaxed all but the semiconductor's middle in r²SCAN (PAW, 480 eV). A barrier joins r²SCAN's Fermi level to the bulk's HSE06 band edges through the electrostatic potential in that middle, with spin–orbit coupling in the valence edge. It and the interface energy are means of the cell's two interfaces. The interface energy is against the bulk semiconductor and the strained contact, whose strain energy is the learned potential's, at the chemical potentials given, which are in the middle of any range that is left free, and against the pure element for any added atoms. That with no reservoir has each cell at the potentials that favour it least, of those that the two crystals allow. A relaxation has settled once its forces are under 0.12 eV/Å and the next step promises under 0.03 eV, or once they are under 0.35 eV/Å and two steps have gained under 0.03 eV.", "check_against_measurements": {"summary": "The calculated electron barriers were compared with 84 published values, for cleanly laid metals and a few silicides on 16 semiconductors, and their difference between two semiconductors under one contact was 0.42 eV off (root mean square), or 0.38 eV without two partly finished cases. Diamond, SiC, GaN and ZnO were then set aside, as their barriers had been 0.6 to 1.2 eV off in separate checks of changing the contact, and on the other eleven it was 0.30 eV off, against 0.58 eV for predicting none, with barriers that were 0.16 eV too low on average, and nearly 0.4 eV on ZnS, ZnTe and CdTe. The difference between two contacts on one III–V crystal was worse than predicting none, and so was that between two nitrides or other such compounds on Si or Ge. On Ge, counting a later comparison, six of the seven contacts that were calculated under 0.35 eV measure 0.49 to 0.60. The ordered alloys, InAs, GaSb, AlSb, AlP, BP, BAs, BeTe, CdSe, the polar faces of CdS, compound contacts on any of these but Si and Ge, hole barriers, interface energies and the effect of changing the face are unchecked.", "properties": {"electron barrier": {"bar": "missed, with an error in a change of 0.42 eV, against a bar of 0.40 and 1.50 for predicting no change, once two partly finished cases are counted", "least_change_taken_as_resolved": "0.45 eV"}}, "failed": {"a barrier's change between two contacts on one III–V crystal": "an error in a change of 0.22 eV, against a bar of 0.40 and 0.17 for predicting no change", "a barrier's change between two nitrides or other such compounds on Si or Ge": "an error in a change of 0.36 eV, against a bar of 0.40 and 0.26 for predicting no change"}}, "notes": ["arsenic's chemical potential is against its layers as r²SCAN relaxed them, which lie much further apart than in grey arsenic", "every interface is clean and at 0 K; the search lets the outer 3 to 4 Å of each crystal mix, which for a reactive metal can take up most or all of the contact, as that may be only 11 Å thick", "the search is short and can miss the lowest arrangement, and the barriers have no image lowering or band bending", "the k-mesh is shifted to leave out the zone's centre, so states at a band's very edge aren't sampled; a negative barrier means that the Fermi level lies in the band, and its size is rough", "VASP supplied the band edges' small steps from the k-mesh to the true extrema, and the spin–orbit shift"], "caution": "Some of these results are doubtful; see the notes after them.", "electron_barrier_eV": 1.31, "hole_barrier_eV": 0.45, "hse06_band_gap_eV": 1.76, "interface_energy_J_per_m2": 0.32, "interface_energy_with_no_reservoir_J_per_m2": 0.43, "values_are": "means over the cells", "cells_without_a_result": 0, "barrier_standard_error_eV": 0.07, "barrier_standard_error_is": "from the 0.14 eV by which such a contact's cells usually scatter", "chemical_potentials_against_the_elements_eV": {"B": -0.1, "As": -0.1, "In": 0.0}, "cells": [{"contact_face": "(001)", "contact_strains_percent": [4.4, 4.4], "area_angstrom2": 45.8, "formula": "As46B40In23", "electron_barrier_eV": 1.29, "hole_barrier_eV": 0.47, "interface_energy_J_per_m2": 0.32, "k_mesh": [4, 4, 1], "largest_force_eV_per_angstrom": 0.068, "relaxation_settled": true, "thickest_mixed_layer_angstrom": 1.3, "contact_atoms": 23, "contact_atoms_over_3.6_angstrom_from_the_semiconductors": 13, "structure_from_the_learned_potential": {"lattice_angstrom": [[6.769, 0.0, 0.0], [0.0, 6.769, 0.0], [1.481, 1.796, 41.201]], "species": ["In", "In", "In", "In", "In", "In", "In", "As", "As", "As", "As", "B", "B", "B", "B", "As", "As", "As", "As", "B", "B", "B", "B", "As", "As", "As", "As", "B", "B", "B", "B", "As", "As", "As", "As", "B", "B", "B", "B", "As", "As", "As", "As", "B", "B", "B", "B", "As", "As", "As", "As", "B", "B", "B", "B", "As", "As", "As", "As", "B", "B", "B", "B", "As", "As", "As", "As", "B", "B", "B", "B", "As", "As", "As", "As", "B", "B", "B", "B", "As", "As", "As", "As", "B", "B", "B", "B", "As", "As", "As", "As", "In", "In", "In", "In", "As", "As", "In", "In", "In", "In", "In", "In", "In", "In", "In", "In", "In", "In"], "cartesian_positions_angstrom": [[3.512, 1.749, -15.566], [6.017, 0.517, -17.047], [3.252, 5.088, -15.372], [6.138, 4.993, -15.054], [1.33, 3.175, -13.935], [1.343, 0.187, -13.97], [5.386, 1.645, -13.385], [5.081, 6.397, -11.386], [5.083, 3.745, -11.399], [1.692, 3.831, -11.313], [1.694, 6.34, -11.316], [3.404, 6.679, -10.179], [3.408, 3.481, -10.183], [6.754, 6.672, -10.168], [6.751, 3.486, -10.167], [3.386, 1.697, -9.082], [6.768, 1.696, -9.076], [3.395, 5.079, -8.874], [6.759, 5.079, -8.863], [5.076, 1.695, -7.843], [1.692, 1.694, -7.845], [1.694, 5.078, -7.716], [5.075, 5.079, -7.702], [1.694, 0.027, -6.583], [1.695, 3.361, -6.583], [5.076, 0.029, -6.578], [5.077, 3.36, -6.578], [3.384, 3.368, -5.382], [3.383, 6.789, -5.382], [0.001, 3.368, -5.384], [0.001, 6.788, -5.384], [3.385, 5.078, -4.197], [3.384, 1.694, -4.178], [0.001, 5.078, -4.199], [0.001, 1.694, -4.179], [5.077, 1.692, -2.992], [5.077, 5.077, -2.992], [1.692, 1.692, -2.992], [1.692, 5.077, -2.992], [5.077, 3.384, -1.795], [5.077, 6.769, -1.795], [1.692, 3.384, -1.795], [1.692, 6.769, -1.795], [0.0, 6.769, -0.598], [0.0, 3.384, -0.598], [3.384, 6.769, -0.598], [3.384, 3.384, -0.598], [0.0, 1.692, 0.598], [0.0, 5.077, 0.598], [3.384, 1.692, 0.598], [3.384, 5.077, 0.598], [1.692, 5.077, 1.795], [1.692, 1.692, 1.795], [5.077, 5.077, 1.795], [5.077, 1.692, 1.795], [1.692, 6.769, 2.992], [1.692, 3.384, 2.992], [5.077, 6.769, 2.992], [5.077, 3.384, 2.992], [3.384, 3.382, 4.196], [3.384, 6.767, 4.197], [-0.001, 3.382, 4.179], [-0.001, 6.767, 4.18], [3.383, 5.075, 5.4], [3.384, 1.691, 5.4], [-0.001, 5.075, 5.368], [-0.0, 1.691, 5.368], [5.097, 1.689, 6.579], [1.669, 5.073, 6.58], [5.097, 5.073, 6.58], [1.67, 1.69, 6.58], [5.104, -0.002, 7.775], [1.66, 6.766, 7.775], [5.106, 3.38, 7.777], [1.664, 3.382, 7.777], [3.381, 6.765, 8.897], [3.385, 3.38, 8.901], [6.764, -0.004, 9.045], [6.77, 3.381, 9.047], [3.383, 5.076, 10.056], [3.379, 1.686, 10.057], [6.767, 5.076, 10.28], [6.764, 1.688, 10.28], [1.788, 5.077, 11.364], [1.784, 1.684, 11.371], [4.972, 1.684, 11.368], [4.976, 5.08, 11.373], [2.098, 3.383, 12.522], [2.141, 6.76, 12.547], [4.601, 3.382, 12.523], [4.658, 0.001, 12.544], [1.23, 3.575, 15.144], [5.712, 0.261, 15.147], [5.158, 3.146, 15.168], [1.789, 6.404, 15.272], [2.903, 1.837, 16.21], [4.239, 5.254, 16.473], [6.657, 1.699, 18.223], [6.536, 4.897, 18.14], [2.73, 4.993, 18.819], [3.083, 1.822, 18.908], [4.853, 3.62, 20.678], [5.005, -0.092, 20.254], [1.07, 3.252, 21.046], [1.302, 0.076, 20.812], [3.186, 3.752, 23.257], [2.546, -0.164, 23.539], [6.401, 5.275, 23.313], [5.032, 1.324, 22.853]]}, "structure_relaxed_in_r2scan": {"lattice_angstrom": [[6.769, 0.0, 0.0], [0.0, 6.769, 0.0], [1.615, 1.56, 41.086]], "species": ["In", "In", "In", "In", "In", "In", "In", "As", "As", "As", "As", "B", "B", "B", "B", "As", "As", "As", "As", "B", "B", "B", "B", "As", "As", "As", "As", "B", "B", "B", "B", "As", "As", "As", "As", "B", "B", "B", "B", "As", "As", "As", "As", "B", "B", "B", "B", "As", "As", "As", "As", "B", "B", "B", "B", "As", "As", "As", "As", "B", "B", "B", "B", "As", "As", "As", "As", "B", "B", "B", "B", "As", "As", "As", "As", "B", "B", "B", "B", "As", "As", "As", "As", "B", "B", "B", "B", "As", "As", "As", "As", "In", "In", "In", "In", "As", "As", "In", "In", "In", "In", "In", "In", "In", "In", "In", "In", "In", "In"], "cartesian_positions_angstrom": [[3.486, 1.643, -15.496], [6.21, 0.73, -16.982], [3.177, 4.968, -15.425], [6.081, 4.986, -15.083], [1.291, 3.148, -14.028], [1.329, 0.139, -14.037], [5.462, 1.587, -13.47], [5.083, 6.404, -11.385], [5.08, 3.736, -11.421], [1.688, 3.808, -11.356], [1.695, 6.341, -11.348], [3.403, 6.679, -10.191], [3.404, 3.477, -10.204], [6.759, 6.67, -10.181], [6.751, 3.484, -10.191], [3.385, 1.696, -9.087], [6.77, 1.694, -9.084], [3.391, 5.074, -8.894], [6.764, 5.074, -8.882], [5.077, 1.693, -7.855], [1.693, 1.694, -7.854], [1.695, 5.076, -7.725], [5.076, 5.077, -7.717], [1.694, 0.025, -6.592], [1.694, 3.36, -6.591], [5.076, 0.026, -6.589], [5.076, 3.359, -6.589], [3.385, 3.365, -5.389], [3.384, 6.789, -5.389], [0.001, 3.365, -5.391], [0.001, 6.789, -5.391], [3.385, 5.077, -4.202], [3.384, 1.693, -4.18], [0.0, 5.077, -4.203], [0.001, 1.693, -4.182], [5.077, 1.692, -2.992], [5.077, 5.077, -2.992], [1.692, 1.692, -2.992], [1.692, 5.077, -2.992], [5.077, 3.384, -1.795], [5.077, 6.769, -1.795], [1.692, 3.384, -1.795], [1.692, 6.769, -1.795], [0.0, 6.769, -0.598], [0.0, 3.384, -0.598], [3.384, 6.769, -0.598], [3.384, 3.384, -0.598], [0.0, 1.692, 0.598], [0.0, 5.077, 0.598], [3.384, 1.692, 0.598], [3.384, 5.077, 0.598], [1.692, 5.077, 1.795], [1.692, 1.692, 1.795], [5.077, 5.077, 1.795], [5.077, 1.692, 1.795], [1.692, 6.769, 2.992], [1.692, 3.384, 2.992], [5.077, 6.769, 2.992], [5.077, 3.384, 2.992], [3.384, 3.384, 4.199], [3.384, 6.769, 4.199], [-0.0, 3.384, 4.182], [-0.0, 6.769, 4.182], [3.382, 5.076, 5.405], [3.383, 1.692, 5.405], [-0.002, 5.076, 5.374], [-0.001, 1.692, 5.374], [5.098, 1.692, 6.587], [1.668, 5.076, 6.589], [5.096, 5.075, 6.588], [1.668, 1.692, 6.589], [5.1, -0.0, 7.785], [1.659, 6.768, 7.788], [5.103, 3.382, 7.788], [1.663, 3.384, 7.789], [3.381, 6.768, 8.914], [3.383, 3.382, 8.918], [6.76, -0.001, 9.055], [6.768, 3.383, 9.056], [3.385, 5.078, 10.08], [3.377, 1.688, 10.083], [6.766, 5.077, 10.286], [6.759, 1.69, 10.288], [1.787, 5.081, 11.381], [1.775, 1.685, 11.39], [4.97, 1.687, 11.392], [4.982, 5.082, 11.394], [2.082, 3.387, 12.549], [2.127, 6.761, 12.57], [4.612, 3.386, 12.556], [4.672, 0.001, 12.581], [1.17, 3.583, 15.185], [5.716, 0.269, 15.248], [5.147, 3.18, 15.242], [1.755, 6.411, 15.305], [2.878, 1.859, 16.161], [4.184, 5.276, 16.506], [6.519, 1.842, 18.345], [6.558, 5.073, 18.241], [2.818, 5.03, 18.948], [3.009, 1.891, 18.867], [4.979, 3.616, 20.581], [4.829, 0.081, 20.33], [1.17, 3.226, 21.036], [1.141, 0.09, 20.712], [3.438, 3.743, 23.161], [2.5, -0.277, 23.324], [6.462, 5.048, 23.404], [5.173, 1.226, 23.011]]}}, {"contact_face": "(110)", "contact_strains_percent": [4.4, -4.3], "area_angstrom2": 45.8, "formula": "As46B40In24", "electron_barrier_eV": 1.23, "hole_barrier_eV": 0.53, "interface_energy_J_per_m2": 0.33, "k_mesh": [4, 4, 1], "largest_force_eV_per_angstrom": 0.084, "relaxation_settled": true, "thickest_mixed_layer_angstrom": 3.4, "contact_atoms": 24, "contact_atoms_over_3.6_angstrom_from_the_semiconductors": 10, "structure_from_the_learned_potential": {"lattice_angstrom": [[6.769, 0.0, 0.0], [0.0, 6.769, 0.0], [-1.945, -1.534, 42.088]], "species": ["In", "In", "In", "In", "In", "In", "In", "In", "As", "As", "As", "As", "B", "B", "B", "B", "As", "As", "As", "As", "B", "B", "B", "B", "As", "As", "As", "As", "B", "B", "B", "B", "As", "As", "As", "As", "B", "B", "B", "B", "As", "As", "As", "As", "B", "B", "B", "B", "As", "As", "As", "As", "B", "B", "B", "B", "As", "As", "As", "As", "B", "B", "B", "B", "As", "As", "As", "As", "B", "B", "B", "B", "As", "As", "As", "As", "B", "B", "B", "B", "As", "As", "As", "As", "B", "B", "B", "B", "As", "As", "As", "As", "In", "In", "In", "In", "As", "In", "In", "In", "As", "In", "In", "In", "In", "In", "In", "In", "In", "In"], "cartesian_positions_angstrom": [[0.504, 5.238, -16.962], [3.785, 5.324, -16.863], [0.117, 1.612, -15.662], [3.45, 1.676, -15.666], [5.15, 3.602, -14.041], [1.72, 3.612, -14.026], [1.783, 6.459, -14.013], [5.151, 6.47, -14.016], [5.08, 2.951, -11.342], [1.696, 2.949, -11.339], [1.696, 0.439, -11.337], [5.08, 0.438, -11.337], [3.387, 3.288, -10.175], [6.77, 3.288, -10.175], [6.771, 0.1, -10.172], [3.387, 0.1, -10.171], [6.771, 5.079, -9.085], [3.388, 5.079, -9.085], [3.388, 1.696, -8.862], [6.77, 1.696, -8.862], [5.078, 5.079, -7.848], [1.694, 5.078, -7.85], [5.078, 1.694, -7.702], [1.694, 1.694, -7.704], [1.693, 6.743, -6.581], [5.078, 3.415, -6.58], [5.078, 6.744, -6.579], [1.693, 3.414, -6.581], [3.384, 3.406, -5.384], [3.384, 6.751, -5.384], [0.0, 3.406, -5.384], [0.001, 6.751, -5.383], [3.385, 5.079, -4.177], [3.385, 1.694, -4.2], [0.001, 5.078, -4.177], [0.001, 1.694, -4.2], [5.077, 1.692, -2.992], [5.077, 5.077, -2.992], [1.692, 1.692, -2.992], [1.692, 5.077, -2.992], [5.077, 3.384, -1.795], [5.077, 6.769, -1.795], [1.692, 3.384, -1.795], [1.692, 6.769, -1.795], [0.0, 6.769, -0.598], [0.0, 3.384, -0.598], [3.384, 6.769, -0.598], [3.384, 3.384, -0.598], [0.0, 1.692, 0.598], [0.0, 5.077, 0.598], [3.384, 1.692, 0.598], [3.384, 5.077, 0.598], [1.692, 5.077, 1.795], [1.692, 1.692, 1.795], [5.077, 5.077, 1.795], [5.077, 1.692, 1.795], [1.692, 6.769, 2.992], [1.692, 3.384, 2.992], [5.077, 6.769, 2.992], [5.077, 3.384, 2.992], [3.384, 3.383, 4.196], [3.384, 6.768, 4.197], [-0.001, 3.383, 4.18], [-0.001, 6.768, 4.18], [3.384, 5.076, 5.399], [3.384, 1.692, 5.4], [-0.0, 5.076, 5.368], [-0.001, 1.692, 5.37], [5.097, 1.69, 6.582], [1.67, 1.69, 6.581], [5.097, 5.075, 6.579], [1.67, 5.076, 6.579], [5.104, 3.384, 7.776], [5.105, -0.004, 7.776], [1.663, -0.003, 7.776], [1.663, 3.384, 7.776], [3.384, -0.003, 8.9], [3.383, 3.383, 8.899], [6.767, 6.765, 9.045], [6.768, 3.382, 9.046], [3.382, 1.691, 10.054], [3.382, 5.075, 10.061], [6.767, 1.69, 10.276], [6.766, 5.075, 10.284], [1.785, 1.687, 11.365], [4.978, 1.688, 11.366], [1.786, 5.076, 11.375], [4.976, 5.074, 11.375], [2.123, 0.002, 12.538], [4.631, 0.004, 12.534], [4.634, 3.376, 12.534], [2.129, 3.376, 12.531], [1.425, 0.069, 15.216], [5.366, 3.39, 15.186], [5.31, 0.079, 15.196], [1.478, 3.281, 15.2], [3.363, 5.072, 16.171], [4.799, 1.729, 17.71], [1.909, 1.74, 17.826], [-0.064, 3.869, 18.776], [6.721, 6.599, 18.587], [3.42, 4.7, 19.005], [5.13, 3.033, 21.392], [5.026, 6.892, 20.84], [1.764, 3.061, 21.279], [1.79, 6.879, 20.775], [3.476, 5.141, 22.952], [3.534, 1.249, 24.018], [6.881, 5.2, 22.84], [6.991, 1.29, 23.815]]}, "structure_relaxed_in_r2scan": {"lattice_angstrom": [[6.769, 0.0, 0.0], [0.0, 6.769, 0.0], [-1.855, -1.656, 42.108]], "species": ["In", "In", "In", "In", "In", "In", "In", "In", "As", "As", "As", "As", "B", "B", "B", "B", "As", "As", "As", "As", "B", "B", "B", "B", "As", "As", "As", "As", "B", "B", "B", "B", "As", "As", "As", "As", "B", "B", "B", "B", "As", "As", "As", "As", "B", "B", "B", "B", "As", "As", "As", "As", "B", "B", "B", "B", "As", "As", "As", "As", "B", "B", "B", "B", "As", "As", "As", "As", "B", "B", "B", "B", "As", "As", "As", "As", "B", "B", "B", "B", "As", "As", "As", "As", "B", "B", "B", "B", "As", "As", "As", "As", "In", "In", "In", "In", "As", "In", "In", "In", "As", "In", "In", "In", "In", "In", "In", "In", "In", "In"], "cartesian_positions_angstrom": [[0.52, 5.442, -17.047], [3.572, 5.605, -16.989], [0.096, 1.634, -15.777], [3.473, 1.747, -15.758], [5.176, 3.597, -14.067], [1.712, 3.594, -14.122], [1.838, 6.523, -14.123], [5.184, 6.463, -14.107], [5.079, 2.941, -11.353], [1.697, 2.949, -11.367], [1.697, 0.407, -11.356], [5.082, 0.413, -11.363], [3.386, 3.272, -10.185], [6.774, 3.272, -10.186], [6.774, 0.086, -10.184], [3.387, 0.086, -10.184], [6.772, 5.066, -9.089], [3.388, 5.066, -9.088], [3.39, 1.681, -8.876], [6.776, 1.682, -8.877], [5.08, 5.068, -7.854], [1.695, 5.067, -7.854], [5.082, 1.687, -7.712], [1.698, 1.683, -7.71], [1.694, 6.734, -6.586], [5.079, 3.406, -6.585], [5.079, 6.737, -6.587], [1.695, 3.404, -6.586], [3.386, 3.401, -5.387], [3.387, 6.743, -5.388], [0.002, 3.401, -5.388], [0.001, 6.743, -5.387], [3.385, 5.073, -4.178], [3.385, 1.689, -4.202], [0.0, 5.073, -4.178], [0.001, 1.689, -4.202], [5.077, 1.692, -2.992], [5.077, 5.077, -2.992], [1.692, 1.692, -2.992], [1.692, 5.077, -2.992], [5.077, 3.384, -1.795], [5.077, 6.769, -1.795], [1.692, 3.384, -1.795], [1.692, 6.769, -1.795], [0.0, 6.769, -0.598], [0.0, 3.384, -0.598], [3.384, 6.769, -0.598], [3.384, 3.384, -0.598], [0.0, 1.692, 0.598], [0.0, 5.077, 0.598], [3.384, 1.692, 0.598], [3.384, 5.077, 0.598], [1.692, 5.077, 1.795], [1.692, 1.692, 1.795], [5.077, 5.077, 1.795], [5.077, 1.692, 1.795], [1.692, 6.769, 2.992], [1.692, 3.384, 2.992], [5.077, 6.769, 2.992], [5.077, 3.384, 2.992], [3.385, 3.383, 4.198], [3.384, 6.767, 4.198], [0.0, 3.381, 4.182], [0.0, 6.766, 4.181], [3.385, 5.074, 5.404], [3.385, 1.69, 5.404], [0.001, 5.074, 5.372], [0.0, 1.688, 5.374], [5.099, 1.688, 6.586], [1.671, 1.688, 6.587], [5.1, 5.073, 6.585], [1.671, 5.073, 6.586], [5.106, 3.381, 7.783], [5.106, -0.006, 7.784], [1.666, -0.006, 7.787], [1.664, 3.381, 7.784], [3.387, -0.007, 8.915], [3.386, 3.379, 8.909], [6.769, 6.762, 9.053], [6.768, 3.379, 9.053], [3.388, 1.688, 10.074], [3.386, 5.066, 10.082], [6.77, 1.685, 10.282], [6.768, 5.07, 10.288], [1.791, 1.68, 11.376], [4.984, 1.686, 11.384], [1.786, 5.07, 11.385], [4.982, 5.065, 11.393], [2.114, -0.005, 12.557], [4.643, -0.002, 12.556], [4.656, 3.37, 12.571], [2.117, 3.367, 12.548], [1.394, 0.091, 15.277], [5.423, 3.5, 15.265], [5.321, -0.013, 15.254], [1.486, 3.193, 15.235], [3.262, 5.063, 16.214], [4.79, 1.727, 17.569], [1.817, 1.784, 17.917], [-0.202, 3.832, 18.991], [6.641, 6.592, 18.635], [3.394, 4.63, 19.022], [4.877, 3.15, 21.478], [5.112, 7.008, 20.908], [1.876, 2.958, 21.238], [1.909, 6.803, 20.678], [3.602, 5.544, 23.32], [3.474, 1.657, 24.188], [6.997, 5.061, 22.57], [6.985, 1.205, 23.709]]}}, {"contact_face": "(001)", "contact_strains_percent": [-6.6, -6.6], "area_angstrom2": 45.8, "formula": "As42B36In29", "electron_barrier_eV": 1.31, "hole_barrier_eV": 0.45, "interface_energy_J_per_m2": 0.28, "k_mesh": [4, 4, 1], "largest_force_eV_per_angstrom": 0.076, "relaxation_settled": true, "thickest_mixed_layer_angstrom": 1.4, "contact_atoms": 29, "contact_atoms_over_3.6_angstrom_from_the_semiconductors": 19, "structure_from_the_learned_potential": {"lattice_angstrom": [[6.769, 0.0, 0.0], [0.0, 6.769, 0.0], [1.17, 2.266, 42.609]], "species": ["In", "In", "In", "In", "In", "In", "In", "As", "In", "In", "In", "As", "As", "As", "As", "B", "B", "B", "B", "As", "As", "As", "As", "B", "B", "B", "B", "As", "As", "As", "As", "B", "B", "B", "B", "As", "As", "As", "As", "B", "B", "B", "B", "As", "As", "As", "As", "B", "B", "B", "B", "As", "As", "As", "As", "B", "B", "B", "B", "As", "As", "As", "As", "B", "B", "B", "B", "As", "As", "As", "As", "B", "B", "B", "B", "As", "As", "As", "As", "B", "B", "B", "B", "As", "As", "As", "As", "In", "In", "In", "In", "As", "In", "In", "In", "In", "In", "In", "In", "In", "In", "In", "In", "In", "In", "In", "In"], "cartesian_positions_angstrom": [[1.945, 3.162, -17.739], [5.274, 1.884, -17.805], [0.925, 0.32, -18.632], [3.537, 5.989, -17.823], [6.181, 4.762, -17.528], [3.204, 1.472, -15.571], [2.872, 4.997, -15.023], [0.106, 5.094, -14.927], [5.379, 0.294, -13.904], [5.169, 3.276, -13.958], [1.304, 1.71, -13.375], [1.697, 6.403, -11.401], [1.697, 3.753, -11.394], [5.081, 6.333, -11.305], [5.081, 3.827, -11.307], [3.364, 6.676, -10.18], [3.366, 3.48, -10.177], [0.025, 6.671, -10.169], [0.026, 3.485, -10.17], [3.386, 1.693, -9.081], [6.774, 1.695, -9.078], [3.373, 5.08, -8.871], [0.012, 5.079, -8.865], [5.078, 1.693, -7.846], [1.695, 1.697, -7.844], [5.077, 5.079, -7.718], [1.693, 5.079, -7.701], [5.077, 3.362, -6.584], [5.076, 0.027, -6.583], [1.694, 3.36, -6.577], [1.694, 0.031, -6.58], [3.386, 3.368, -5.383], [3.384, 6.79, -5.382], [-0.001, 3.368, -5.384], [-0.0, 6.789, -5.385], [3.386, 5.079, -4.198], [3.386, 1.695, -4.178], [0.0, 5.08, -4.199], [-0.0, 1.694, -4.179], [5.077, 1.692, -2.992], [5.077, 5.077, -2.992], [1.692, 1.692, -2.992], [1.692, 5.077, -2.992], [5.077, 3.384, -1.795], [5.077, 6.769, -1.795], [1.692, 3.384, -1.795], [1.692, 6.769, -1.795], [0.0, 6.769, -0.598], [0.0, 3.384, -0.598], [3.384, 6.769, -0.598], [3.384, 3.384, -0.598], [0.0, 1.692, 0.598], [0.0, 5.077, 0.598], [3.384, 1.692, 0.598], [3.384, 5.077, 0.598], [1.692, 5.077, 1.795], [1.692, 1.692, 1.795], [5.077, 5.077, 1.795], [5.077, 1.692, 1.795], [1.692, 6.769, 2.992], [1.692, 3.384, 2.992], [5.077, 6.769, 2.992], [5.077, 3.384, 2.992], [3.369, 3.383, 4.188], [3.369, 6.767, 4.188], [0.014, 3.384, 4.188], [0.014, 6.767, 4.187], [3.359, 5.075, 5.385], [3.359, 1.69, 5.384], [0.024, 5.076, 5.384], [0.024, 1.69, 5.381], [5.078, 1.69, 6.509], [5.076, 5.077, 6.514], [1.689, 1.687, 6.648], [1.69, 5.076, 6.651], [5.076, 3.38, 7.665], [5.074, 0.003, 7.672], [1.69, 3.38, 7.882], [1.688, -0.001, 7.891], [6.672, 3.38, 8.978], [3.478, 3.378, 8.968], [3.476, 0.007, 8.979], [6.668, 0.001, 8.986], [6.32, 5.07, 10.139], [3.81, 5.073, 10.12], [3.802, 1.699, 10.157], [6.321, 1.696, 10.151], [0.308, 5.149, 12.773], [3.262, 1.985, 12.914], [3.189, 4.902, 12.774], [0.359, 1.598, 12.808], [4.916, 6.744, 13.703], [6.271, 3.435, 15.053], [3.604, 3.025, 16.166], [1.327, 1.184, 16.038], [1.413, 5.103, 16.684], [4.572, 5.956, 16.333], [3.004, 0.077, 19.162], [-0.075, 5.713, 19.347], [4.275, 3.885, 19.306], [1.374, 2.825, 18.964], [5.608, 1.468, 17.964], [3.992, 1.752, 21.631], [1.003, 0.599, 21.735], [5.188, 5.916, 22.549], [2.509, 4.714, 21.702], [6.541, 3.35, 21.667]]}, "structure_relaxed_in_r2scan": {"lattice_angstrom": [[6.769, 0.0, 0.0], [0.0, 6.769, 0.0], [1.432, 2.17, 42.461]], "species": ["In", "In", "In", "In", "In", "In", "In", "As", "In", "In", "In", "As", "As", "As", "As", "B", "B", "B", "B", "As", "As", "As", "As", "B", "B", "B", "B", "As", "As", "As", "As", "B", "B", "B", "B", "As", "As", "As", "As", "B", "B", "B", "B", "As", "As", "As", "As", "B", "B", "B", "B", "As", "As", "As", "As", "B", "B", "B", "B", "As", "As", "As", "As", "B", "B", "B", "B", "As", "As", "As", "As", "B", "B", "B", "B", "As", "As", "As", "As", "B", "B", "B", "B", "As", "As", "As", "As", "In", "In", "In", "In", "As", "In", "In", "In", "In", "In", "In", "In", "In", "In", "In", "In", "In", "In", "In", "In"], "cartesian_positions_angstrom": [[2.108, 3.171, -17.829], [5.206, 1.967, -17.922], [0.952, 0.38, -18.544], [3.639, 6.047, -17.99], [6.326, 4.728, -17.514], [3.179, 1.413, -15.616], [3.001, 4.955, -15.229], [0.209, 5.018, -14.887], [5.386, 0.226, -14.011], [5.136, 3.235, -14.013], [1.235, 1.821, -13.529], [1.688, 6.414, -11.424], [1.682, 3.758, -11.4], [5.073, 6.345, -11.339], [5.071, 3.814, -11.331], [3.354, 6.674, -10.195], [3.358, 3.48, -10.19], [0.022, 6.666, -10.189], [0.016, 3.486, -10.18], [3.379, 1.691, -9.085], [6.77, 1.69, -9.086], [3.371, 5.079, -8.885], [0.004, 5.079, -8.879], [5.075, 1.691, -7.854], [1.69, 1.692, -7.85], [5.073, 5.077, -7.722], [1.69, 5.078, -7.71], [5.074, 3.36, -6.59], [5.074, 0.025, -6.589], [1.691, 3.358, -6.585], [1.69, 0.026, -6.583], [3.384, 3.364, -5.388], [3.384, 6.79, -5.387], [-0.002, 3.364, -5.389], [-0.002, 6.79, -5.388], [3.385, 5.077, -4.202], [3.385, 1.692, -4.179], [-0.001, 5.077, -4.202], [-0.002, 1.693, -4.179], [5.077, 1.692, -2.992], [5.077, 5.077, -2.992], [1.692, 1.692, -2.992], [1.692, 5.077, -2.992], [5.077, 3.384, -1.795], [5.077, 6.769, -1.795], [1.692, 3.384, -1.795], [1.692, 6.769, -1.795], [0.0, 6.769, -0.598], [0.0, 3.384, -0.598], [3.384, 6.769, -0.598], [3.384, 3.384, -0.598], [0.0, 1.692, 0.598], [0.0, 5.077, 0.598], [3.384, 1.692, 0.598], [3.384, 5.077, 0.598], [1.692, 5.077, 1.795], [1.692, 1.692, 1.795], [5.077, 5.077, 1.795], [5.077, 1.692, 1.795], [1.692, 6.769, 2.992], [1.692, 3.384, 2.992], [5.077, 6.769, 2.992], [5.077, 3.384, 2.992], [3.368, 3.384, 4.195], [3.369, 6.767, 4.194], [0.015, 3.384, 4.192], [0.015, 6.767, 4.191], [3.361, 5.075, 5.398], [3.36, 1.689, 5.395], [0.022, 5.076, 5.394], [0.022, 1.69, 5.39], [5.079, 1.689, 6.524], [5.079, 5.074, 6.532], [1.686, 1.69, 6.66], [1.687, 5.073, 6.663], [5.078, 3.376, 7.694], [5.077, 0.001, 7.698], [1.688, 3.378, 7.898], [1.684, -0.002, 7.9], [6.672, 3.373, 9.015], [3.48, 3.373, 8.991], [3.473, 0.005, 8.994], [6.667, -0.004, 9.018], [6.326, 5.062, 10.184], [3.791, 5.072, 10.149], [3.784, 1.691, 10.189], [6.332, 1.687, 10.203], [0.293, 5.16, 12.87], [3.218, 1.974, 12.972], [3.131, 4.863, 12.823], [0.372, 1.456, 12.901], [4.816, 6.715, 13.76], [6.233, 3.344, 14.955], [3.527, 3.068, 16.129], [1.233, 1.23, 16.263], [1.308, 5.087, 16.564], [4.774, 5.962, 16.434], [2.783, 0.204, 18.87], [-0.127, 5.841, 19.223], [4.175, 4.143, 19.093], [1.337, 2.989, 18.941], [5.492, 1.652, 18.112], [4.074, 1.691, 21.366], [1.221, 0.54, 21.768], [5.372, 5.912, 22.253], [2.63, 4.628, 21.663], [6.626, 3.264, 21.575]]}}, {"contact_face": "(001)", "contact_strains_percent": [4.4, 4.4], "area_angstrom2": 57.3, "formula": "As53B45In27", "electron_barrier_eV": 1.41, "hole_barrier_eV": 0.35, "interface_energy_J_per_m2": 0.36, "k_mesh": [4, 4, 1], "largest_force_eV_per_angstrom": 0.08, "relaxation_settled": true, "thickest_mixed_layer_angstrom": 2.3, "contact_atoms": 27, "contact_atoms_over_3.6_angstrom_from_the_semiconductors": 11, "structure_from_the_learned_potential": {"lattice_angstrom": [[3.384, 6.769, 0.0], [-6.769, 3.384, 0.0], [1.531, -0.37, 38.413]], "species": ["In", "In", "In", "In", "In", "As", "In", "In", "In", "As", "As", "As", "As", "As", "B", "B", "B", "B", "B", "As", "As", "As", "As", "As", "B", "B", "B", "B", "B", "As", "As", "As", "As", "As", "B", "B", "B", "B", "B", "As", "As", "As", "As", "As", "B", "B", "B", "B", "B", "As", "As", "As", "As", "As", "B", "B", "B", "B", "B", "As", "As", "As", "As", "As", "B", "B", "B", "B", "B", "As", "As", "As", "As", "As", "B", "B", "B", "B", "B", "As", "As", "As", "As", "As", "B", "B", "B", "B", "B", "As", "As", "As", "As", "As", "B", "B", "B", "B", "B", "As", "As", "As", "As", "As", "In", "In", "In", "In", "As", "As", "In", "In", "In", "In", "In", "In", "In", "In", "In", "In", "In", "In", "In", "In", "In"], "cartesian_positions_angstrom": [[-1.664, 6.727, -16.056], [-3.548, 9.282, -15.65], [0.467, 4.524, -16.256], [-2.755, 1.996, -15.18], [-3.918, 4.882, -15.16], [0.077, 1.879, -15.263], [-1.795, 8.666, -13.323], [-1.475, 4.805, -13.389], [1.52, 5.07, -13.281], [-1.696, 6.735, -11.417], [-5.063, 3.785, -11.348], [-5.065, 6.394, -11.362], [1.692, 7.15, -11.369], [-1.696, 2.988, -11.348], [-3.374, 6.722, -10.2], [-0.008, 6.824, -10.206], [0.006, 3.29, -10.166], [-0.001, 0.096, -10.17], [-3.38, 3.388, -10.161], [0.017, 5.074, -9.048], [-3.399, 8.473, -9.048], [-3.331, 5.073, -8.949], [-0.052, 8.47, -8.952], [0.0, 1.692, -8.879], [1.693, 5.078, -7.822], [-1.653, 5.077, -7.781], [-1.729, 8.466, -7.782], [-5.048, 5.072, -7.751], [-1.722, 1.698, -7.751], [-5.064, 6.781, -6.588], [-1.691, 6.772, -6.587], [1.681, 6.76, -6.588], [-1.689, 3.393, -6.572], [-5.08, 3.379, -6.571], [-0.003, 6.768, -5.384], [-3.385, 3.386, -5.377], [-3.381, 6.772, -5.385], [-6.776, 3.384, -5.384], [0.007, 3.387, -5.385], [-3.38, 1.692, -4.187], [-3.387, 5.08, -4.187], [-3.383, 8.462, -4.188], [0.0, 1.694, -4.19], [-0.0, 5.078, -4.188], [1.692, 5.077, -2.992], [-1.692, 1.692, -2.992], [-1.692, 5.077, -2.992], [-1.692, 8.461, -2.992], [-5.077, 5.077, -2.992], [1.692, 6.769, -1.795], [-1.692, 3.384, -1.795], [-1.692, 6.769, -1.795], [-5.077, 3.384, -1.795], [1.692, 3.384, -1.795], [-3.384, 6.769, -0.598], [-6.769, 3.384, -0.598], [0.0, 3.384, -0.598], [0.0, 6.769, -0.598], [-3.384, 3.384, -0.598], [-3.384, 8.461, 0.598], [0.0, 1.692, 0.598], [0.0, 5.077, 0.598], [-3.384, 1.692, 0.598], [-3.384, 5.077, 0.598], [-1.692, 5.077, 1.795], [-1.692, 8.461, 1.795], [-5.077, 5.077, 1.795], [1.692, 5.077, 1.795], [-1.692, 1.692, 1.795], [-1.692, 6.769, 2.992], [-5.077, 3.384, 2.992], [-5.077, 6.769, 2.992], [1.692, 6.769, 2.992], [-1.692, 3.384, 2.992], [0.001, 3.374, 4.189], [-0.001, 6.767, 4.185], [-3.386, 3.39, 4.187], [-3.386, 6.771, 4.188], [-3.384, 10.149, 4.188], [0.007, 5.069, 5.378], [-3.393, 1.695, 5.375], [-3.396, 5.086, 5.389], [-3.385, 8.461, 5.389], [0.013, 1.68, 5.392], [-1.697, 1.659, 6.55], [-1.692, 5.105, 6.551], [-1.694, 8.504, 6.587], [1.694, 5.029, 6.59], [-5.074, 5.076, 6.63], [-1.702, 3.381, 7.678], [-1.695, 6.823, 7.743], [1.692, 6.712, 7.746], [-5.08, 6.744, 7.864], [-5.074, 3.408, 7.865], [-0.001, 6.771, 8.923], [-0.104, 3.376, 8.958], [-3.298, 3.378, 8.987], [3.33, 6.757, 9.026], [-3.326, 6.787, 9.03], [-0.389, 5.098, 10.099], [-3.001, 1.665, 10.136], [-0.448, 1.69, 10.155], [-2.939, 5.074, 10.169], [-3.345, 8.472, 10.254], [1.472, 4.748, 12.063], [-1.384, 8.114, 12.19], [0.583, 2.123, 12.636], [-2.71, 5.571, 12.878], [-1.543, 3.383, 13.904], [1.667, 6.003, 14.382], [-5.774, 3.245, 14.285], [-3.26, 1.563, 14.892], [-0.091, 4.42, 15.907], [-5.746, 4.994, 16.618], [-3.682, 6.958, 15.389], [-1.881, 1.68, 17.616], [-3.174, 4.38, 17.968], [-5.753, 7.459, 18.829], [-1.209, 6.8, 17.336], [-6.609, 2.306, 17.846], [-5.499, 4.646, 20.347], [-1.382, 3.343, 20.542], [-2.647, 6.231, 20.344], [1.89, 6.824, 20.22], [-4.153, 1.831, 19.964]]}, "structure_relaxed_in_r2scan": {"lattice_angstrom": [[3.384, 6.769, 0.0], [-6.769, 3.384, 0.0], [1.308, -0.228, 38.651]], "species": ["In", "In", "In", "In", "In", "As", "In", "In", "In", "As", "As", "As", "As", "As", "B", "B", "B", "B", "B", "As", "As", "As", "As", "As", "B", "B", "B", "B", "B", "As", "As", "As", "As", "As", "B", "B", "B", "B", "B", "As", "As", "As", "As", "As", "B", "B", "B", "B", "B", "As", "As", "As", "As", "As", "B", "B", "B", "B", "B", "As", "As", "As", "As", "As", "B", "B", "B", "B", "B", "As", "As", "As", "As", "As", "B", "B", "B", "B", "B", "As", "As", "As", "As", "As", "B", "B", "B", "B", "B", "As", "As", "As", "As", "As", "B", "B", "B", "B", "B", "As", "As", "As", "As", "As", "In", "In", "In", "In", "As", "As", "In", "In", "In", "In", "In", "In", "In", "In", "In", "In", "In", "In", "In", "In", "In"], "cartesian_positions_angstrom": [[-1.678, 6.822, -16.021], [-3.667, 9.266, -15.764], [0.327, 4.461, -16.103], [-2.764, 2.042, -15.132], [-3.916, 4.883, -15.213], [0.082, 1.806, -15.154], [-1.935, 8.685, -13.339], [-1.422, 4.832, -13.408], [1.637, 5.074, -13.27], [-1.692, 6.754, -11.41], [-5.068, 3.762, -11.334], [-5.073, 6.403, -11.35], [1.692, 7.138, -11.351], [-1.698, 3.014, -11.339], [-3.378, 6.719, -10.194], [-0.003, 6.818, -10.196], [0.004, 3.295, -10.162], [-0.002, 0.092, -10.16], [-3.384, 3.388, -10.161], [0.018, 5.068, -9.033], [-3.399, 8.472, -9.034], [-3.33, 5.069, -8.943], [-0.054, 8.472, -8.947], [0.001, 1.694, -8.876], [1.694, 5.077, -7.811], [-1.653, 5.075, -7.775], [-1.729, 8.466, -7.776], [-5.047, 5.071, -7.746], [-1.722, 1.7, -7.748], [-5.062, 6.778, -6.584], [-1.691, 6.77, -6.583], [1.678, 6.762, -6.585], [-1.687, 3.391, -6.567], [-5.081, 3.38, -6.566], [-0.004, 6.769, -5.382], [-3.384, 3.385, -5.376], [-3.38, 6.771, -5.382], [-6.778, 3.385, -5.384], [0.008, 3.385, -5.383], [-3.381, 1.692, -4.186], [-3.387, 5.079, -4.186], [-3.383, 8.463, -4.187], [-0.0, 1.693, -4.188], [-0.001, 5.076, -4.187], [1.692, 5.077, -2.992], [-1.692, 1.692, -2.992], [-1.692, 5.077, -2.992], [-1.692, 8.461, -2.992], [-5.077, 5.077, -2.992], [1.692, 6.769, -1.795], [-1.692, 3.384, -1.795], [-1.692, 6.769, -1.795], [-5.077, 3.384, -1.795], [1.692, 3.384, -1.795], [-3.384, 6.769, -0.598], [-6.769, 3.384, -0.598], [0.0, 3.384, -0.598], [0.0, 6.769, -0.598], [-3.384, 3.384, -0.598], [-3.384, 8.461, 0.598], [0.0, 1.692, 0.598], [0.0, 5.077, 0.598], [-3.384, 1.692, 0.598], [-3.384, 5.077, 0.598], [-1.692, 5.077, 1.795], [-1.692, 8.461, 1.795], [-5.077, 5.077, 1.795], [1.692, 5.077, 1.795], [-1.692, 1.692, 1.795], [-1.692, 6.769, 2.992], [-5.077, 3.384, 2.992], [-5.077, 6.769, 2.992], [1.692, 6.769, 2.992], [-1.692, 3.384, 2.992], [0.001, 3.375, 4.185], [-0.001, 6.766, 4.181], [-3.384, 3.39, 4.184], [-3.384, 6.772, 4.185], [-3.384, 10.148, 4.184], [0.006, 5.068, 5.371], [-3.39, 1.694, 5.367], [-3.392, 5.086, 5.382], [-3.383, 8.46, 5.382], [0.011, 1.678, 5.384], [-1.696, 1.658, 6.541], [-1.69, 5.102, 6.546], [-1.69, 8.503, 6.574], [1.694, 5.029, 6.576], [-5.072, 5.072, 6.61], [-1.696, 3.375, 7.672], [-1.687, 6.824, 7.734], [1.692, 6.709, 7.734], [-5.077, 6.74, 7.837], [-5.065, 3.404, 7.841], [0.005, 6.773, 8.919], [-0.09, 3.366, 8.942], [-3.295, 3.378, 8.975], [3.341, 6.761, 9.0], [-3.328, 6.773, 9.008], [-0.384, 5.089, 10.068], [-3.006, 1.663, 10.124], [-0.415, 1.686, 10.14], [-2.958, 5.07, 10.159], [-3.353, 8.466, 10.218], [1.445, 4.772, 12.03], [-1.441, 8.153, 12.167], [0.698, 2.087, 12.612], [-2.741, 5.591, 12.911], [-1.474, 3.349, 13.749], [1.597, 5.954, 14.375], [-5.803, 3.216, 14.358], [-3.156, 1.6, 14.798], [-0.165, 4.28, 15.908], [-5.596, 5.004, 16.642], [-3.678, 7.059, 15.484], [-1.769, 1.693, 17.629], [-2.865, 4.476, 17.9], [-5.762, 7.483, 19.151], [-1.018, 6.934, 17.167], [-6.661, 2.32, 17.834], [-5.514, 4.722, 20.715], [-1.614, 3.3, 20.682], [-2.815, 6.211, 20.488], [1.844, 6.867, 20.477], [-4.387, 1.874, 20.101]]}}], "notes_on_the_results": {"notes": ["in cells 1, 2, 3 and 4 the two interfaces together are rich in the semiconductor's anions, as the search could choose among a face's endings and add atoms; a real contact with fewer to draw on could have another barrier", "in 2 of its 4 cells the two crystals have mixed, so the interface isn't abrupt: the barrier there is that of the mixed layer found, and not of the contact's own crystal and face, and the interface energy includes the heat of that reaction, as far as this thin cell and short search let it go", "the search could add or remove atoms at the chemical potentials given, as if from a reservoir, and the interface energy includes what that gained; had the two crystals been their only source, with pure elements left over, the same cells would give 0.43 J/m², or less if those elements reacted in turn", "in cell 4 the thin contact has sheared, changed its structure or lost its order, as most atoms in its middle have left its crystal's sites, and the interface energy includes what that gained", "the learned potential has this contact's own cell up to 4% from r²SCAN's, so its choice of cells, and the strain energy that the interface energy rests on, are less sure"]}, "run_times": ["structure search with the learned potential PET-MAD, 6 runs (107 to 152 atoms): 546 to 758 s each on 16 vCPUs (AMD EPYC).", "r²SCAN relaxation in our DFT code, 4 runs (107 to 125 atoms): 88 to 131 s each on 16 vCPUs (AMD EPYC, Intel Xeon).", "r²SCAN single point in our DFT code (109 atoms): 278 s on 16 vCPUs (AMD EPYC).", "r²SCAN single point in our DFT code, 3 runs (107 to 125 atoms): 86 to 162 s each on 16 vCPUs (AMD EPYC, Intel Xeon)."]}